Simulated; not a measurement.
{"material": "ZrO2 with K on 6.25% of the cation sites and compensating vacancies on 4.69% of the O sites, stress-free", "series": ["Fluorite oxides with 2 K on cation sites and 3 anion vacancies, in a cell of 32 formula units, stress-free: the host changes", "ZrO2 with 2 X on cation sites and 3 anion vacancies, in a cell of 32 formula units, stress-free: the element X changes"], "method": "Plane-wave PAW DFT in our DFT code, with static nuclei, in a neutral periodic cell of 32 formula units, Zr30K2O61. Structures were searched with the learned potential PET-MAD, which also proposed the steps, and relaxed on r²SCAN+rVV10's forces at the k-point (¼, ¼, ¼). Values in r²SCAN, PBEsol and LDA are each relaxed again in that functional, on its own lattice, and HSE06's are single points on the r²SCAN+rVV10 structures. Energies, gaps and charges are taken on four k-points that include Γ, after a search for lower electronic states, which also tries spin in the main method, and in the others if the gap is narrow. A gap is between the last filled and the first empty level there, a defect's included. The smooth cutoff is centred at 570 eV, or 510 eV in HSE06. The cell's edges are free and its angles held. The polar phase's long axis is a, its polar and spacer layers alternate along b, and its polar axis is c. Space groups are those of the pure oxides. The starting state was tested for a plateau by relaxing its atoms further, towards 0.001 eV/Å, and then its cell if they moved, and any fall of over 0.5 meV per formula unit was kept. The reversed states and any minimum on a route weren't tested so. The cations are in one fixed quasi-random arrangement. Coordinations are Hoppe's effective ones, with their weighted bond lengths. The dopants' and vacancies' sites aren't searched again in the reversed state, so it can differ in energy. Uniform reversal is a climbing elastic band on which the rows of anions along c are held in step, as is the ions' net shift along a and b. The atoms are otherwise free. A barrier is its top over the starting state. That top wasn't tested for a second unstable direction, so a lower way may lie beside it. The polarisation is half the charge that a reversal moves along c, by Berry phases. Those phases, and the images' and the reversed state's energies, are at (¼, ¼, ¼). The steepest slope is the field along c at which the band's own path would run downhill throughout. Nothing is relaxed in a field, so it only estimates the intrinsic coercive field. Real films switch by nuclei and moving walls, at lower fields.", "known_errors": ["The checks against measurements give mean differences, for r²SCAN+rVV10 unless another method is named. Our marks were set beforehand. A value's is in brackets, and changes between compositions or stresses have to be within 50% of their size, with 80% going the right way.", "The polarisation by the tetragonal route, against spontaneous ones inferred from Y-doped HfO2 films: 12% off on 3 values (mark 20%). This met our marks.", "That polarisation, against √3 times the remanent one of (111) HfO2 films with Ce, Y or Zr: 2.1 times as large on 5 values (mark 20%); the changes are 46% off; 2 of 2 go the right way. This missed our marks. A remanent value counts only the part of a film that is polar and switches.", "The steepest slope of a uniform reversal's energy against its polarisation, on the route where it's least, against the coercive fields along c of (111) HfO2 films with Ce, Y or Zr: 7.7 times as large on 5 values (mark 50%). This missed our marks. Films switch by nuclei and moving walls.", "Barriers have no measured values. Other dopants weren't checked, nor the effects of vacancies or strain.", "VASP's r²SCAN+rVV10 differs by 4% on 22 barriers (of 74 meV per formula unit on average).", "In undoped crystals, on 24 barriers (of 106 meV per formula unit on average), the differences from the RPA are 5% for r²SCAN+rVV10, 7% for r²SCAN, 5% for PBEsol, 9% for LDA and 12% for HSE06.", "The free path is searched twice, the second time harder, and the lower sound one is kept. ", "Our DFT code warns that the Berry phases' mesh is coarse, but 2×2×4 k-points changed 15 polarisations by 0.3% at most.", "Another quasi-random arrangement of the dopants changed 48 uniform barriers by 11% on average, and 37 meV per formula unit at most."], "doubts": ["Some of these results are doubtful; see the notes after them."], "starting_state": {"r²SCAN+rVV10": {"a_b_c_A": [5.288, 5.047, 5.14], "volume_per_cation_site_A3": 34.29, "by_element": {"K": {"coordination": 6.2, "bond_A": 2.605, "bader_charge_e": 0.82}, "Zr": {"coordination": 6.4, "bond_A": 2.135, "bader_charge_e": 2.67}, "O": {"coordination": 3.2, "bond_A": 2.136, "bader_charge_e": -1.34}}, "mean_anion_shifts_from_fluorite_A": {"tetragonal_along_a": 0.341, "polar_along_c": 0.302, "antipolar_along_c": 0.29}}, "gap_eV": {"r²SCAN+rVV10": 3.91, "HSE06": 5.05}}, "uniform_reversal": {"by the tetragonal structure": {"motion": "The threefold oxygens go back through their fluorite sites, and the same layers end polar.", "no_band_to_a_reversed_state": "In r²SCAN+rVV10 the reversed state relaxed to a structure nearer to the tetragonal phase. It ended 0.42 Å rms from the pure tetragonal phase, with 6 atoms over 0.7 Å from its sites, and 26% of the way to the antipolar phase.", "HSE06_along_the_band": {"about": "The r²SCAN+rVV10 top is image 3, where the start is 0. HSE06 was run on each inner image whose r²SCAN+rVV10 energy over the start is positive and exceeds 80% of HSE06's at that top, and its highest counts as its top. Its own path wasn't relaxed.", "energy_by_image_meV_per_formula_unit": {"2": 13.0, "3": 12.0, "4": 11.8}}, "r²SCAN+rVV10": {"tetragonal_minimum": "a distorted one, in which only 32% of the Hf and Zr that could have eight bonds keep them", "anions'_mean_travel_against_the_cations_A": 0.198, "effective_charge_of_an_anion_over_that_travel_e": -1.93, "images": {"charge_switched_uC_per_cm2": [0.0, 4.3, 10.1, 16.5, 21.2, 27.9, 34.0], "energy_meV_per_formula_unit": [0.0, 9.1, 18.6, 19.4, 15.8, -7.7, -21.2], "largest_force_left_eV_per_A": 0.06}}, "top": {"r²SCAN+rVV10": {"a_b_c_A": [5.242, 5.103, 5.171], "volume_per_cation_site_A3": 34.58, "by_element": {"K": {"coordination": 6.6, "bond_A": 2.604, "bader_charge_e": 0.82}, "Zr": {"coordination": 6.2, "bond_A": 2.128, "bader_charge_e": 2.68}, "O": {"coordination": 3.2, "bond_A": 2.131, "bader_charge_e": -1.34}}, "mean_anion_shifts_from_fluorite_A": {"tetragonal_along_a": 0.288, "polar_along_c": 0.204, "antipolar_along_c": 0.165}}, "gap_eV": {"r²SCAN+rVV10": 4.04, "HSE06": 5.15}}}, "with the layers changing roles": {"motion": "The spacer layers turn polar as the polar ones turn into spacers. Halfway is the Pbcn structure, or the tetragonal one where the antipolar shift vanishes.", "no_band_to_a_reversed_state": "In r²SCAN+rVV10 the reversed state relaxed to a structure nearer to the tetragonal phase. It ended 0.42 Å rms from the pure tetragonal phase, with 6 atoms over 0.7 Å from its sites, and 26% of the way to the antipolar phase."}, "across the cation planes": {"motion": "The threefold oxygens go on through a plane of cations, by the Pbcm structure. That moves charge the opposite way to the other two routes.", "no_band_to_a_reversed_state": "In r²SCAN+rVV10 the reversed state relaxed to a structure nearer to the tetragonal phase. It ended 0.39 Å rms from the pure tetragonal phase, with 7 atoms over 0.7 Å from its sites, and 47% of the way to the polar phase."}}, "notes_on_the_results": {"doubts": ["Of two searches for the stress-free polar phase, before any neutral vacancy was added, the less distorted cell was kept, which lay 10% of the way to another phase or variant. The other, at 29%, was 10 meV per formula unit lower in r²SCAN+rVV10."]}, "run_times": ["tighter r²SCAN+rVV10 relaxations of the phases in our DFT code, 11 runs (93 atoms): 47 to 240 s each on 8 vCPUs (AMD EPYC 9755, Intel Xeon 6975P-C).", "one route's r²SCAN+rVV10 relaxations and elastic bands in our DFT code, with starts and steps from PET-MAD, 3 runs (93 atoms): 370 to 777 s each on 8 vCPUs (AMD EPYC 9755).", "r²SCAN+rVV10 single points in our DFT code, with a search for lower electronic states and Bader charges (93 atoms): 1,157 s on 8 vCPUs (AMD EPYC 9755).", "the phases, bands and saddle relaxed again in r²SCAN, in our DFT code, with steps from PET-MAD (93 atoms): 161 s on 8 vCPUs (AMD EPYC 9755).", "tighter r²SCAN relaxations of the phases in our DFT code (93 atoms): 193 s on 8 vCPUs (AMD EPYC 9755).", "r²SCAN single points in our DFT code, with a search for lower electronic states (93 atoms): 235 s on 8 vCPUs (AMD EPYC 9755).", "the phases, bands and saddle relaxed again in PBEsol, in our DFT code, with steps from PET-MAD (93 atoms): 134 s on 8 vCPUs (AMD EPYC 9755).", "tighter PBEsol relaxations of the phases in our DFT code (93 atoms): 197 s on 8 vCPUs (AMD EPYC 9755).", "PBEsol single points in our DFT code, with a search for lower electronic states (93 atoms): 70 s on 8 vCPUs (AMD EPYC 9755).", "the phases, bands and saddle relaxed again in LDA, in our DFT code, with steps from PET-MAD (93 atoms): 161 s on 8 vCPUs (AMD EPYC 9755).", "tighter LDA relaxations of the phases in our DFT code (93 atoms): 123 s on 8 vCPUs (AMD EPYC 9755).", "LDA single points in our DFT code, with a search for lower electronic states (93 atoms): 63 s on 8 vCPUs (AMD EPYC 9755).", "HSE06 single points in our DFT code, with a search for lower electronic states, 2 runs (93 atoms): 29 to 35 s each on one H100.", "r²SCAN+rVV10 single points in our DFT code, with a search for lower electronic states and Berry phases (93 atoms): 367 s on 8 vCPUs (AMD EPYC 9755).", "r²SCAN+rVV10 single points in our DFT code, with a search for lower electronic states (93 atoms): 216 s on 8 vCPUs (AMD EPYC 9755)."]}